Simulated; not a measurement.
{"formula": "CsWAsO6", "space_group": "Ima2", "property": "electric field gradients and quadrupole couplings", "method": {"name": "r²SCAN", "program": "dft", "known_error": "In our tests on 74 crystals, 83 quadrupole couplings of various elements lay typically 10% from the measured ones, and within 25% four times in five, though small ones can be far off."}, "notes": ["The gradients are for atoms at rest. Vzz is the tensor's principal value of largest size. A coupling is the size of eQVzz/h, for the isotope's tabulated quadrupole moment Q (Stone, IAEA, INDC(NDS)-0833, 2021). A site's number counts its element's sites in the structure's order.", "Spin–orbit coupling is left out, which can move the gradients at and beside W. In our tests it moved some heavy elements' by next to nothing, and Bi's in Bi₂Se₃ by over half.", "We haven't compared a gradient at W with measurement, so the known error doesn't cover it.", "The remaining notes are on the crystal's structure and ground state.", "The gap in r²SCAN is typically 20 to 30% too narrow, by our tests."], "caution": "Some of these results are doubtful; see the notes after them.", "values": {"sites": {"Cs": {"Vzz_1e21_V_per_m2": 3.22, "asymmetry": 0.61, "isotope": "133Cs", "quadrupole_coupling_size_MHz": 0.267, "highest_NQR_line_MHz": 0.055}, "W": {"Vzz_1e21_V_per_m2": 21.5, "asymmetry": 0.97}, "As": {"Vzz_1e21_V_per_m2": -3.78, "asymmetry": 0.31, "Vzz_axis": "at 28° to its shortest bond (to O)", "isotope": "75As", "quadrupole_coupling_size_MHz": 28.4, "highest_NQR_line_MHz": 14.4}, "O1": {"Vzz_1e21_V_per_m2": 15.4, "asymmetry": 0.59, "isotope": "17O", "quadrupole_coupling_size_MHz": 9.52, "highest_NQR_line_MHz": 2.7}, "O2": {"Vzz_1e21_V_per_m2": 2.83, "asymmetry": 0.06, "isotope": "17O", "quadrupole_coupling_size_MHz": 1.75, "highest_NQR_line_MHz": 0.525}, "O3": {"Vzz_1e21_V_per_m2": 10.6, "asymmetry": 0.06, "isotope": "17O", "quadrupole_coupling_size_MHz": 6.58, "highest_NQR_line_MHz": 1.97}, "O4": {"Vzz_1e21_V_per_m2": 9.52, "asymmetry": 0.25, "isotope": "17O", "quadrupole_coupling_size_MHz": 5.9, "highest_NQR_line_MHz": 1.75}}}, "structure": {"cell": {"a": 6.803, "b": 9.901, "c": 7.295}, "sites": [["Cs", "4b", 0.25, 0.132, 0], ["W", "4b", 0.25, 0.7426, 0.2614], ["As", "4a", 0, 0, 0.4897], ["O", "4b", 0.25, 0.064, 0.4894], ["O", "4b", 0.25, 0.6779, 0.4933], ["O", "8c", 0.0543, 0.6262, 0.813], ["O", "8c", 0.0548, 0.6246, 0.169]], "relaxed_in": "r²SCAN", "starting_structure": "a guess, made by putting other elements into another crystal's structure, and relaxing or resizing it with learned potentials"}, "ground_state": {"method": "r²SCAN", "program": "dft", "energy_above_hull_meV_per_atom": 10, "magnetic_order": "none"}, "notes_on_the_results": {"notes": ["By Löwdin's projections, As's p orbital along the axis of Vzz holds 0.67 electrons, and the two across it 0.64 each on average. These counts move charge from anions to cations, so they compare only between sites with like neighbours, and to about 0.03 electron. In our tests an imbalance of under 0.2 electron followed the gradient poorly.", "Where the asymmetry is near 1, Vzz's sign and axis say little."]}, "run_times": {"this_property": ["r²SCAN single point with electric field gradients (18 atoms, 180 k-points): 48 s on 4 vCPUs (Intel Xeon).", "r²SCAN single point (18 atoms, 180 k-points): 65 s on 4 vCPUs (Intel Xeon).", "Together these used 7.5 vCPU-minutes."]}}